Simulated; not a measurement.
{"reaction": "BH2(NEtMe) → BH3 + MeN=CHMe", "what": "β-Hydride elimination from NEtMe in (ethylmethylamino)borane, in the gas", "ligands": {"NEtMe": "ethylmethylamido"}, "about": "Each species is calculated as one uncharged molecule in vacuum, in its lowest form found, whatever its form in a real solid, liquid or vapour. Molecules are chosen to fill series, and some have never been made.", "series": ["β-Hydride elimination from NEtMe in MH2(NEtMe), in the gas", "β-Hydride elimination from X in BH2X, in the gas", "β-Hydride elimination from NEtMe in B(NEtMe)Z2, in the gas"], "method": {"program": "The DFT code, in Gaussian basis sets, with all electrons and scalar relativity (X2C).", "structures": "Shapes, conformers and spins were searched with the learned potential OrbMol-v2. The lowest few of each spin were then relaxed in PBE0-D3(BJ), which also gave the harmonic vibrations. That used x2c-TZVPPall on C and H, and the energies' basis on other atoms.", "energies": "Single points on those structures, each with a search for lower electronic states, in x2c-TZVPPall (quadruple zeta from K on) with added diffuse functions, and with no counterpoise correction. Open shells are unrestricted, and so is a singlet where that lowers it. Each species has the spin that is lowest in ωB97M-V, which is the main method. ωB97M(2) is a double hybrid.", "CCSD(T)": "On restricted Hartree–Fock orbitals, in x2c-TZVPPall, plus MP2's change on going to x2c-QZVPPall with added diffuse functions. Hf to Hg instead have cc-pwCVTZ-PP and cc-pwCVQZ-PP, with core potentials. The valence is correlated, with any shells just under it, and the rest is frozen. It isn't extrapolated to a complete basis.", "thermal_terms": "An ideal gas at 1 bar, of rigid rotors with PBE0-D3(BJ)'s unscaled harmonic vibrations. The entropy of modes under about 100 cm⁻¹ is damped by Grimme's formula. Only one conformer counts, so entropies and free energies of floppy molecules are rough. All the methods share these terms, and the spin–orbit shift.", "charges_and_bond_orders": "Intrinsic charges and spin populations come from the DFT code's own form of intrinsic atomic orbitals, and bond orders are Wiberg–Mayer indices in similar orbitals.", "spin_orbit_coupling": "Only degenerate radicals' first-order lowering is counted, from their PBE0 orbitals, or for a free atom from the DFT code's built-in PBE atom."}, "check_against_measurements": "This kind of step is unchecked, as the check had no such case. On 16 measured enthalpies of reductive elimination (of H2, CH4, SiH4 or a halogen, mostly from groups 13 and 14), ωB97M-V is off by a mean of 11 kJ/mol (3.7%), and passes the marks that were set beforehand.", "check_of_the_search": "Of 139 random reactions that were searched again, with 2.5 times the effort and other random starts, 0 of 263 species and 2 of 32 saddles came out over 4 kJ/mol lower. The largest fall in a barrier was 41 kJ/mol (13%). The reaction enthalpies moved by a mean of 0.1 kJ/mol (0.04%). That leaves out 1 whose repeat hadn't ended.", "products_less_reactants": {"enthalpy_at_298_K_kJ_per_mol": {"ωB97M-V": 238.7, "PBE0-D3(BJ)": 249.6, "r²SCAN-D4": 241.0, "ωB97M(2)": 240.2, "CCSD(T)": 235.5}, "agreement": "The 5 values agree on its sign. They span 14 kJ/mol, or 6% of ωB97M-V's.", "its_parts_kJ_per_mol": {"ωB97M-V electronic energy": 261.1, "spin–orbit shift": 0.0, "PBE0-D3(BJ) zero-point energy": -28.9, "heating to 298 K": 6.5}, "PBE0-D3(BJ)_entropy_at_298_K_J_per_mol_K": 151, "ωB97M-V_Gibbs_energy_at_1_bar_kJ_per_mol": {"298 K": 194, "500 K": 162, "700 K": 130}, "D3(BJ)_dispersion's_part_of_PBE0's_value_kJ_per_mol": 8.5}, "barrier": {"path": "One step, in the reactant's spin, in which a hydrogen moves from the ligand's β carbon to the centre, through a four-membered ring. No other mechanism was searched, and one may be faster.", "search": "It's the lowest found in 16 tries with the learned potential OrbMol-v2, refined in PBE0-D3(BJ). It was followed downhill to both sides in PBE0-D3(BJ) too.", "check_against_measurements": "This reaction counts as unchecked, as the check had too few cases like it. A check on 9 measured activation energies (of β-hydride elimination from alkyls of B, Al and Ga, and of the decay of SiH4, Si2H6 and GeH4) missed its marks, as only 5 gave a saddle in PBE0. With ωB97M-V added for such saddles, 9 of the same cases give one, and ωB97M-V is off by a mean of 10 kJ/mol (6.3%), and most on Si2H6, whose saddle lies under its products. Its changes between like molecules are 83% off, and too few are clear for a verdict.", "notes": ["In enthalpy the saddle lies below the separate products, so parting those takes more than this barrier."], "from_the_separate_reactants_to_the_saddle_without_tunnelling": {"enthalpy_at_298_K_kJ_per_mol": {"ωB97M-V": 206.4, "PBE0-D3(BJ)": 204.6, "r²SCAN-D4": 195.6, "ωB97M(2)": 210.6, "CCSD(T)": 212.2}, "agreement": "The 5 values agree on its sign. They span 17 kJ/mol, or 8% of ωB97M-V's.", "its_parts_kJ_per_mol": {"ωB97M-V electronic energy": 221.5, "spin–orbit shift": 0.0, "PBE0-D3(BJ) zero-point energy": -15.0, "heating to 298 K": -0.1}, "PBE0-D3(BJ)_entropy_at_298_K_J_per_mol_K": -2, "ωB97M-V_Gibbs_energy_at_1_bar_kJ_per_mol": {"298 K": 207, "500 K": 207, "700 K": 206}, "D3(BJ)_dispersion's_part_of_PBE0's_value_kJ_per_mol": -0.4}, "saddle_in_PBE0-D3(BJ)": {"imaginary_wavenumber_cm⁻¹": 344, "breaking": [{"bond": "C–H", "length_Å": 2.172, "order": 0.03}, {"bond": "B–N", "length_Å": 1.733, "order": 0.59}], "forming": [{"bond": "B–H", "length_Å": 1.23, "order": 0.9}], "moving_hydrogen's_intrinsic_charge_e": -0.01, "centre's_intrinsic_charge_e": -0.35, "atoms_Å": "B 0.000 0.000 0.000; H -0.854 0.612 -0.585; H 0.881 -0.516 -0.627; C 1.013 -1.736 1.955; C -0.332 -1.148 1.761; N -1.004 -1.248 0.661; C -2.413 -0.901 0.725; H 1.433 -2.083 1.015; H 1.685 -1.023 2.432; H 0.897 -2.585 2.639; H -0.814 -0.731 2.656; H 0.403 0.714 0.917; H -2.964 -1.730 1.173; H -2.593 0.006 1.314; H -2.783 -0.738 -0.284"}}, "rates": {"method": "Transition-state theory for this one path, with no tunnelling or recrossing. It's capped where the step or its reverse would outrun the collisions of hard spheres 5 Å across. It's the forward rate alone, in the high-pressure limit, so a small molecule at a reactor's pressure can be far slower, and a surface far faster. The rates aren't checked against measurements, and an error of 10 kJ/mol changes one 8-fold at 300 °C. The methods share their entropies, whose error can be tenfold too, and isn't in the spread.", "200 °C": {"log10_of_the_rate_per_s": {"ωB97M-V": -9.8, "PBE0-D3(BJ)": -9.6, "r²SCAN-D4": -8.6, "ωB97M(2)": -10.3, "CCSD(T)": -10.5}, "spread_across_methods_in_powers_of_ten": 1.8, "in_ωB97M-V": {"set_by": "the saddle", "ΔH_kJ_per_mol": 207, "log10_of_the_prefactor_of_exp(−ΔH/RT)_per_s": 13.0}}, "300 °C": {"log10_of_the_rate_per_s": {"ωB97M-V": -5.7, "PBE0-D3(BJ)": -5.6, "r²SCAN-D4": -4.8, "ωB97M(2)": -6.1, "CCSD(T)": -6.3}, "spread_across_methods_in_powers_of_ten": 1.5, "in_ωB97M-V": {"set_by": "the saddle", "ΔH_kJ_per_mol": 206, "log10_of_the_prefactor_of_exp(−ΔH/RT)_per_s": 13.1}}, "400 °C": {"log10_of_the_rate_per_s": {"ωB97M-V": -2.9, "PBE0-D3(BJ)": -2.7, "r²SCAN-D4": -2.0, "ωB97M(2)": -3.2, "CCSD(T)": -3.3}, "spread_across_methods_in_powers_of_ten": 1.3, "in_ωB97M-V": {"set_by": "the saddle", "ΔH_kJ_per_mol": 206, "log10_of_the_prefactor_of_exp(−ΔH/RT)_per_s": 13.2}}}, "species": [{"species": "BH2(NEtMe)", "name": "(ethylmethylamino)borane", "formula": "C3H10BN", "spin": "singlet", "starts_relaxed": {"by the learned potential": 32, "by DFT, until clearly higher": 2}, "in_PBE0-D3(BJ)": {"bonds_to_the_centre": [{"ligand": "H", "count": 2, "distances_Å": {"B–H": 1.197}, "bond_order": 0.98, "relaxed_force_constant_N_per_m": 368, "ligand's_intrinsic_charge_e": 0.0}, {"ligand": "NEtMe", "count": 1, "distances_Å": {"B–N": 1.384}, "bond_order": 1.46, "relaxed_force_constant_N_per_m": 691, "ligand's_intrinsic_charge_e": 0.04}], "angles_degrees": {"H–B–H": [122], "H–B–N": [119]}, "centre's_charge_e": {"intrinsic": -0.04, "Bader": 1.97}, "dipole_moment_D": 2.03, "highest_filled_level_eV": -7.39, "orbital_gap_eV": 7.19, "zero_point_energy_kJ_per_mol": 350.4, "entropy_at_298_K_J_per_mol_K": 331, "strongest_harmonic_infrared_bands_[cm⁻¹,km/mol]": [[1545, 77], [2564, 121], [2645, 147], [3025, 90], [3134, 59]], "atoms_Å": "B 0.000 0.000 0.000; H -0.556 -0.064 -1.058; H 1.006 0.632 0.151; C 0.693 -1.977 2.814; C 0.077 -0.651 2.403; N -0.535 -0.673 1.085; C -1.752 -1.452 1.004; H 1.459 -2.281 2.098; H 1.160 -1.886 3.796; H -0.050 -2.774 2.877; H -0.680 -0.353 3.138; H 0.843 0.123 2.395; H -1.570 -2.510 1.213; H -2.489 -1.091 1.729; H -2.172 -1.367 0.005"}}, {"species": "BH3", "name": "borane", "formula": "H3B", "spin": "singlet", "starts_relaxed": {"by the learned potential": 16, "by DFT, until clearly higher": 3}, "in_PBE0-D3(BJ)": {"bonds_to_the_centre": [{"ligand": "H", "count": 3, "distances_Å": {"B–H": 1.193}, "bond_order": 1.0, "relaxed_force_constant_N_per_m": 381, "ligand's_intrinsic_charge_e": 0.03}], "angles_degrees": {"H–B–H": [120]}, "centre's_charge_e": {"intrinsic": -0.08, "Bader": 1.89}, "dipole_moment_D": 0.0, "highest_filled_level_eV": -9.92, "orbital_gap_eV": 7.94, "zero_point_energy_kJ_per_mol": 68.6, "entropy_at_298_K_J_per_mol_K": 188, "strongest_harmonic_infrared_bands_[cm⁻¹,km/mol]": [[1148, 78], [1192, 23], [2695, 246]], "atoms_Å": "B 0.000 0.000 0.000; H 0.316 -0.720 -0.897; H -0.012 1.182 -0.160; H -0.305 -0.462 1.056"}}, {"species": "MeN=CHMe", "name": "N-methylethanimine", "formula": "C3H7N", "smiles": "CC=NC", "spin": "singlet"}], "run_times": ["search over shapes, conformers and spins, with the learned potential OrbMol-v2, 3 runs (4 to 15 atoms): 13 to 38 s each on 4 vCPUs (AMD EPYC, Intel Xeon).", "PBE0-D3(BJ) relaxations and vibrations, in the DFT code, 3 runs (4 to 15 atoms): 7 to 79 s each on 4 vCPUs (AMD EPYC).", "single points in four functionals, with PBE0's charges and bond orders, in the DFT code, 4 runs (4 to 15 atoms): 12 to 81 s each on 4 vCPUs (AMD EPYC).", "CCSD(T) in a triple-zeta basis, and MP2 in a quadruple-zeta one, in the DFT code, 2 runs (15 atoms): 33 to 53 s each on 16 vCPUs (AMD EPYC).", "CCSD(T) in a triple-zeta basis, and MP2 in a quadruple-zeta one, in the DFT code (4 atoms): 3 s on 4 vCPUs (AMD EPYC).", "CCSD(T) in a triple-zeta basis, and MP2 in a quadruple-zeta one, in the DFT code (11 atoms): 12 s on 8 vCPUs (AMD EPYC).", "search for the saddle point, with the learned potential OrbMol-v2 (15 atoms): 149 s on 4 vCPUs (AMD EPYC).", "PBE0-D3(BJ) saddle search and vibrations, in the DFT code (15 atoms): 169 s on 4 vCPUs (AMD EPYC)."]}